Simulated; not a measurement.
{"material": "β-Al₀.₂₅Ga₁.₇₅O₃/β-Ga₂O₃ on β-Al₀.₅Ga₁.₅O₃(−201)", "family": "junctions of β-Ga₂O₃'s alloys", "design": {"substrate": "beta-Al0.5Ga1.5O3", "face": "-201", "first": "beta-Al0.25Ga1.75O3", "second": "beta-Ga2O3"}, "junction": "β-Al₀.₂₅Ga₁.₇₅O₃/β-Ga₂O₃ on β-Al₀.₅Ga₁.₅O₃(−201)", "structure": "β-gallia", "substrate": "β-Al₀.₅Ga₁.₅O₃", "face": "(−201)", "method": {"program": "dft", "version": "0.2.0 for most permittivities and relaxations of superlattices", "settings": "PAW at 520 eV. Each layer is relaxed in r²SCAN as a strained bulk crystal. Its band edges are those of a dielectric-dependent hybrid, which is PBE0 with its share of exact exchange set once to the inverse of the layer's electronic permittivity in r²SCAN. r²SCAN adds the shifts from a finer k-mesh and from spin–orbit coupling. The potentials at the atoms of an r²SCAN superlattice line up the two layers, whose middles are held while the interfaces relax, and the barriers are the mean of its two interfaces'."}, "check_against_measurements": {"summary": "The barrier for electrons was compared with 10 measured junctions of β-(Al,Ga)₂O₃ on β-Ga₂O₃ (Bhuiyan et al., 2020, 2021 and 2023; Wakabayashi et al., 2018), each a valence offset from photoemission plus measured gaps, with up to 52% Al, which was rounded to eighths. Its mean error was 0.07 eV in a value and 0.12 eV in a change between two junctions, but nine of the ten come from one laboratory and are uncertain by 0.15 to 0.2 eV, and four are on (100), which isn't offered here since its calculated value depends by up to 0.2 eV on where the alloy's cell is cut. The barrier for holes, on which the type of alignment rests, failed its check, and the face's effect, alloys with In or more Al, other substrates and the gaps are unchecked.", "properties": {"barrier for electrons": {"bar": "met", "least_change_taken_as_resolved": "0.2 eV"}}, "failed": {"barrier for holes": "an error in a change of 0.133 eV, against a bar of 0.06 and 0.125 for predicting no change"}}, "warnings": "An alloy is one small ordered cell, the interfaces are undoped, and the atoms don't vibrate. Whether a layer could be grown, or would relax its strain, separate or take another structure, is untested.", "definitions": "The barrier for electrons is the second layer's conduction edge less the first's, and that for holes is the first's valence edge less the second's. Of the four methods, the last is the result, and the only one that the check against measurements speaks of. The substrate only sets the lattice in the plane. Strain is positive under tension, against a lattice that in an alloy is interpolated linearly between calculated ones.", "barriers_from_the_first_layer_into_the_second_eV": {"r²SCAN": {"electrons": -0.159, "holes": 0.022}, "HSE06": {"electrons": -0.147, "holes": 0.029}, "dielectric-dependent hybrid": {"electrons": -0.179, "holes": -0.02}, "that hybrid with spin–orbit coupling": {"electrons": -0.179, "holes": -0.019}}, "calculated_alignment": "between straddling and staggered, as one barrier is under 0.1 eV", "layers": [{"material": "β-Al₀.₂₅Ga₁.₇₅O₃", "is_an_ordered_model_of_an_alloy": true, "strains_along_the_cell_vectors_in_the_plane_percent": [-0.47, -0.53], "principal_strains_in_the_plane_percent": [-0.53, -0.47], "strain_along_the_growth_percent": 0.35, "mean_bonds_A": {"Al–O": 1.939, "Ga–O": 1.99, "Ga–O in tetrahedra": 1.841}, "electronic_permittivity_r2scan": 3.66, "share_of_exact_exchange": 0.274, "orbitals_of_the_edges_r2scan": {"valence": {"O 2p": 0.985, "Ga 4p": 0.005, "Ga 3d": 0.007}, "conduction": {"O 2s": 0.315, "O 2p": 0.026, "Al 3s": 0.039, "Ga 4s": 0.605, "Ga 4p": 0.014}}, "gap_eV": {"r²SCAN": 3.241, "HSE06": 4.385, "dielectric-dependent hybrid": 5.361, "that hybrid with spin–orbit coupling": 5.361}, "structure_before_relaxing_A": {"symbols": ["O", "O", "O", "O", "O", "O", "O", "O", "O", "O", "O", "O", "Al", "Ga", "Ga", "Ga", "Ga", "Ga", "Ga", "Ga"], "cell": [[14.598322, 0.0, 0.0], [0.0, 3.007, 0.0], [3.422756, 0.0, 4.685411]], "positions": [[3.268248, 0.0, 1.016734], [10.567409, 1.5035, 1.016734], [12.942605, 0.0, 1.03079], [5.643444, 1.5035, 1.03079], [8.147798, 0.0, 1.241634], [15.446959, 1.5035, 1.241634], [9.87328, 0.0, 3.443777], [2.574119, 1.5035, 3.443777], [5.078473, 0.0, 3.654621], [12.377634, 1.5035, 3.654621], [14.75283, 0.0, 3.668677], [7.453669, 1.5035, 3.668677], [4.983966, 0.0, 0.028112], [12.283127, 1.5035, 0.028112], [13.037112, 0.0, 4.657299], [5.737951, 1.5035, 4.657299], [14.602234, 0.0, 1.803883], [7.303073, 1.5035, 1.803883], [3.418844, 0.0, 2.881528], [10.718005, 1.5035, 2.881528]]}, "structure_after_relaxing_A": {"symbols": ["O", "O", "O", "O", "O", "O", "O", "O", "O", "O", "O", "O", "Al", "Ga", "Ga", "Ga", "Ga", "Ga", "Ga", "Ga"], "cell": [[14.598322, 0.0, 0.0], [0.0, 3.007, 0.0], [3.404206, 0.0, 4.687867]], "positions": [[3.328564, -0.0, 0.993766], [10.549824, 1.5035, 1.030068], [12.950328, -0.0, 1.036238], [5.622364, 1.5035, 0.972536], [8.117646, 0.0, 1.248606], [15.468767, 1.5035, 1.230931], [9.805496, -0.0, 3.491814], [2.575332, 1.5035, 3.445048], [5.09947, -0.0, 3.630548], [12.334826, 1.5035, 3.653996], [14.733938, -0.0, 3.677479], [7.479793, 1.5035, 3.688152], [4.988326, 0.0, 0.006388], [12.291241, 1.5035, 0.018621], [12.985334, -0.0, 4.684959], [5.743693, 1.5035, 4.671297], [14.599385, 0.0, 1.821535], [7.243171, 1.5035, 1.829405], [3.440227, -0.0, 2.85459], [10.667558, 1.5035, 2.892692]]}}, {"material": "β-Ga₂O₃", "is_an_ordered_model_of_an_alloy": false, "strains_along_the_cell_vectors_in_the_plane_percent": [-0.94, -1.05], "principal_strains_in_the_plane_percent": [-1.05, -0.94], "strain_along_the_growth_percent": 0.78, "mean_bonds_A": {"Ga–O": 1.989, "Ga–O in tetrahedra": 1.839}, "electronic_permittivity_r2scan": 3.75, "share_of_exact_exchange": 0.266, "orbitals_of_the_edges_r2scan": {"valence": {"O 2p": 0.987, "Ga 3d": 0.007}, "conduction": {"O 2s": 0.321, "O 2p": 0.009, "Ga 4s": 0.655, "Ga 4p": 0.015}}, "gap_eV": {"r²SCAN": 3.104, "HSE06": 4.267, "dielectric-dependent hybrid": 5.163, "that hybrid with spin–orbit coupling": 5.163}, "structure_before_relaxing_A": {"symbols": ["O", "O", "O", "O", "O", "O", "O", "O", "O", "O", "O", "O", "Ga", "Ga", "Ga", "Ga", "Ga", "Ga", "Ga", "Ga"], "cell": [[14.598322, 0.0, 0.0], [0.0, 3.007, 0.0], [3.447268, 0.0, 4.718969]], "positions": [[3.273567, 0.0, 1.024016], [10.572728, 1.5035, 1.024016], [12.947998, 0.0, 1.038173], [5.648837, 1.5035, 1.038173], [8.154294, 0.0, 1.250527], [15.453455, 1.5035, 1.250527], [9.891296, 0.0, 3.468442], [2.592135, 1.5035, 3.468442], [5.097592, 0.0, 3.680796], [12.396753, 1.5035, 3.680796], [14.772023, 0.0, 3.694953], [7.472862, 1.5035, 3.694953], [4.984113, 0.0, 0.028314], [12.283274, 1.5035, 0.028314], [13.061476, 0.0, 4.690655], [5.762315, 1.5035, 4.690655], [14.611671, 0.0, 1.816803], [7.31251, 1.5035, 1.816803], [3.433919, 0.0, 2.902166], [10.73308, 1.5035, 2.902166]]}, "structure_after_relaxing_A": {"symbols": ["O", "O", "O", "O", "O", "O", "O", "O", "O", "O", "O", "O", "Ga", "Ga", "Ga", "Ga", "Ga", "Ga", "Ga", "Ga"], "cell": [[14.598322, 0.0, 0.0], [0.0, 3.007, 0.0], [3.398147, 0.0, 4.727238]], "positions": [[3.260179, 0.0, 1.021296], [10.55934, 1.5035, 1.021296], [12.935562, -0.0, 1.048458], [5.636401, 1.5035, 1.048458], [8.139055, -0.0, 1.249343], [15.438216, 1.5035, 1.249343], [9.857414, 0.0, 3.477895], [2.558253, 1.5035, 3.477895], [5.060907, 0.0, 3.67878], [12.360068, 1.5035, 3.67878], [14.73629, 0.0, 3.705942], [7.437129, 1.5035, 3.705942], [4.998189, 0.0, 0.011187], [12.29735, 1.5035, 0.011187], [12.99828, 0.0, 4.716051], [5.699119, 1.5035, 4.716051], [14.580977, 0.0, 1.84871], [7.281816, 1.5035, 1.84871], [3.415491, -0.0, 2.878528], [10.714652, 1.5035, 2.878528]]}}], "superlattice": {"thicknesses_A": {"β-Al₀.₂₅Ga₁.₇₅O₃": 14.1, "β-Ga₂O₃": 14.2}, "atoms_held": [1, 4, 7, 10, 13, 16, 19, 22, 25, 28, 31, 34, 37, 40, 43, 46, 49, 52, 55, 58, 61, 64, 67, 70, 73, 76, 79, 82, 85, 88, 91, 94, 97, 100, 103, 106, 109, 112, 115, 118], "structure_before_relaxing_A": {"symbols": ["O", "O", "O", "O", "O", "O", "O", "O", "O", "O", "O", "O", "O", "O", "O", "O", "O", "O", "O", "O", "O", "O", "O", "O", "O", "O", "O", "O", "O", "O", "O", "O", "O", "O", "O", "O", "Al", "Al", "Al", "Ga", "Ga", "Ga", "Ga", "Ga", "Ga", "Ga", "Ga", "Ga", "Ga", "Ga", "Ga", "Ga", "Ga", "Ga", "Ga", "Ga", "Ga", "Ga", "Ga", "Ga", "O", "O", "O", "O", "O", "O", "O", "O", "O", "O", "O", "O", "O", "O", "O", "O", "O", "O", "O", "O", "O", "O", "O", "O", "O", "O", "O", "O", "O", "O", "O", "O", "O", "O", "O", "O", "Ga", "Ga", "Ga", "Ga", "Ga", "Ga", "Ga", "Ga", "Ga", "Ga", "Ga", "Ga", "Ga", "Ga", "Ga", "Ga", "Ga", "Ga", "Ga", "Ga", "Ga", "Ga", "Ga", "Ga"], "cell": [[14.598322, 0.0, 0.0], [0.0, 3.007, 0.0], [5.808737, 0.0, 28.245315]], "positions": [[3.328564, 0.0, 0.993766], [6.73277, 0.0, 5.681633], [10.136976, 0.0, 10.3695], [10.549824, 1.5035, 1.030068], [13.95403, 1.5035, 5.717935], [2.759914, 1.5035, 10.405802], [12.950328, 0.0, 1.036238], [1.756212, 0.0, 5.724105], [5.160418, 0.0, 10.411972], [5.622364, 1.5035, 0.972536], [9.02657, 1.5035, 5.660403], [12.430776, 1.5035, 10.34827], [8.117646, 0.0, 1.248606], [11.521852, 0.0, 5.936473], [14.926058, 0.0, 10.62434], [0.870445, 1.5035, 1.230931], [4.274651, 1.5035, 5.918798], [7.678857, 1.5035, 10.606665], [9.805496, 0.0, 3.491814], [13.209702, 0.0, 8.179681], [16.613908, 0.0, 12.867548], [2.575332, 1.5035, 3.445048], [5.979538, 1.5035, 8.132915], [9.383744, 1.5035, 12.820782], [5.09947, 0.0, 3.630548], [8.503676, 0.0, 8.318415], [11.907882, 0.0, 13.006282], [12.334826, 1.5035, 3.653996], [15.739032, 1.5035, 8.341863], [4.544916, 1.5035, 13.02973], [14.733938, 0.0, 3.677479], [3.539822, 0.0, 8.365346], [6.944028, 0.0, 13.053213], [7.479793, 1.5035, 3.688152], [10.883999, 1.5035, 8.376019], [14.288205, 1.5035, 13.063886], [4.988326, 0.0, 0.006388], [8.392532, 0.0, 4.694255], [11.796738, 0.0, 9.382122], [12.291241, 1.5035, 0.018621], [1.097125, 1.5035, 4.706488], [4.501331, 1.5035, 9.394355], [12.985334, 0.0, 4.684959], [16.38954, 0.0, 9.372826], [5.195424, 0.0, 14.060693], [5.743693, 1.5035, 4.671297], [9.147899, 1.5035, 9.359164], [12.552105, 1.5035, 14.047031], [14.599385, 0.0, 1.821535], [3.405269, 0.0, 6.509402], [6.809475, 0.0, 11.197269], [7.243171, 1.5035, 1.829405], [10.647377, 1.5035, 6.517272], [14.051583, 1.5035, 11.205139], [3.440227, 0.0, 2.85459], [6.844433, 0.0, 7.542457], [10.248639, 0.0, 12.230324], [10.667558, 1.5035, 2.892692], [14.071764, 1.5035, 7.580559], [2.877648, 1.5035, 12.268426], [13.472797, 0.0, 15.084897], [16.870944, 0.0, 19.812135], [5.670769, 0.0, 24.539373], [6.173636, 1.5035, 15.084897], [9.571783, 1.5035, 19.812135], [12.96993, 1.5035, 24.539373], [8.549858, 0.0, 15.112059], [11.948005, 0.0, 19.839297], [15.346152, 0.0, 24.566535], [15.849019, 1.5035, 15.112059], [4.648844, 1.5035, 19.839297], [8.046991, 1.5035, 24.566535], [3.753351, 0.0, 15.312944], [7.151498, 0.0, 20.040182], [10.549645, 0.0, 24.76742], [11.052512, 1.5035, 15.312944], [14.450659, 1.5035, 20.040182], [17.848806, 1.5035, 24.76742], [5.47171, 0.0, 17.541496], [8.869857, 0.0, 22.268734], [12.268004, 0.0, 26.995972], [12.770871, 1.5035, 17.541496], [16.169018, 1.5035, 22.268734], [19.567165, 1.5035, 26.995972], [15.273525, 0.0, 17.742381], [18.671672, 0.0, 22.469619], [7.471497, 0.0, 27.196857], [7.974364, 1.5035, 17.742381], [11.372511, 1.5035, 22.469619], [14.770658, 1.5035, 27.196857], [10.350586, 0.0, 17.769543], [13.748733, 0.0, 22.496781], [17.14688, 0.0, 27.224019], [17.649747, 1.5035, 17.769543], [6.449572, 1.5035, 22.496781], [9.847719, 1.5035, 27.224019], [15.210807, 0.0, 14.074788], [4.010632, 0.0, 18.802026], [7.408779, 0.0, 23.529264], [7.911646, 1.5035, 14.074788], [11.309793, 1.5035, 18.802026], [14.70794, 1.5035, 23.529264], [8.612576, 0.0, 18.779652], [12.010723, 0.0, 23.50689], [15.40887, 0.0, 28.234128], [15.911737, 1.5035, 18.779652], [19.309884, 1.5035, 23.50689], [8.109709, 1.5035, 28.234128], [10.195273, 0.0, 15.912311], [13.59342, 0.0, 20.639549], [16.991567, 0.0, 25.366787], [17.494434, 1.5035, 15.912311], [6.294259, 1.5035, 20.639549], [9.692406, 1.5035, 25.366787], [13.628109, 0.0, 16.942129], [17.026256, 0.0, 21.669367], [5.826081, 0.0, 26.396605], [6.328948, 1.5035, 16.942129], [9.727095, 1.5035, 21.669367], [13.125242, 1.5035, 26.396605]]}, "structure_after_relaxing_A": {"symbols": ["O", "O", "O", "O", "O", "O", "O", "O", "O", "O", "O", "O", "O", "O", "O", "O", "O", "O", "O", "O", "O", "O", "O", "O", "O", "O", "O", "O", "O", "O", "O", "O", "O", "O", "O", "O", "Al", "Al", "Al", "Ga", "Ga", "Ga", "Ga", "Ga", "Ga", "Ga", "Ga", "Ga", "Ga", "Ga", "Ga", "Ga", "Ga", "Ga", "Ga", "Ga", "Ga", "Ga", "Ga", "Ga", "O", "O", "O", "O", "O", "O", "O", "O", "O", "O", "O", "O", "O", "O", "O", "O", "O", "O", "O", "O", "O", "O", "O", "O", "O", "O", "O", "O", "O", "O", "O", "O", "O", "O", "O", "O", "Ga", "Ga", "Ga", "Ga", "Ga", "Ga", "Ga", "Ga", "Ga", "Ga", "Ga", "Ga", "Ga", "Ga", "Ga", "Ga", "Ga", "Ga", "Ga", "Ga", "Ga", "Ga", "Ga", "Ga"], "cell": [[14.598322, 0.0, 0.0], [0.0, 3.007, 0.0], [5.808737, 0.0, 28.245315]], "positions": [[3.333964, 0.0, 0.98021], [6.73277, 0.0, 5.681633], [10.13441, -0.0, 10.368889], [10.547953, 1.5035, 1.022585], [13.95403, 1.5035, 5.717935], [2.765536, 1.5035, 10.39358], [12.949006, -0.0, 1.030584], [1.756212, 0.0, 5.724105], [5.157547, -0.0, 10.414867], [5.632971, 1.5035, 0.95832], [9.02657, 1.5035, 5.660403], [12.426838, 1.5035, 10.344957], [8.120743, 0.0, 1.240283], [11.521852, 0.0, 5.936473], [14.928967, 0.0, 10.628343], [0.873788, 1.5035, 1.227325], [4.274651, 1.5035, 5.918798], [7.675878, 1.5035, 10.603504], [9.804237, -0.0, 3.488488], [13.209702, 0.0, 8.179681], [16.669146, 0.0, 12.843749], [2.576269, 1.5035, 3.44098], [5.979538, 1.5035, 8.132915], [9.376416, 1.5035, 12.819085], [5.096831, -0.0, 3.626094], [8.503676, 0.0, 8.318415], [11.883802, -0.0, 13.022722], [12.331827, 1.5035, 3.652995], [15.739032, 1.5035, 8.341863], [4.576712, 1.5035, 13.030176], [14.733312, -0.0, 3.674455], [3.539822, 0.0, 8.365346], [6.956379, 0.0, 13.053012], [7.478928, 1.5035, 3.685118], [10.883999, 1.5035, 8.376019], [14.240843, 1.5035, 13.056014], [4.999155, 0.0, -0.004745], [8.392532, 0.0, 4.694255], [11.793979, -0.0, 9.379069], [12.289599, 1.5035, 0.010002], [1.097125, 1.5035, 4.706488], [4.503188, 1.5035, 9.387635], [12.984593, -0.0, 4.681381], [16.38954, 0.0, 9.372826], [5.214974, 0.0, 14.065122], [5.741352, 1.5035, 4.666534], [9.147899, 1.5035, 9.359164], [12.515749, 1.5035, 14.069007], [14.599878, 0.0, 1.814989], [3.405269, 0.0, 6.509402], [6.809004, -0.0, 11.198792], [7.249271, 1.5035, 1.824457], [10.647377, 1.5035, 6.517272], [14.046757, 1.5035, 11.197232], [3.437926, -0.0, 2.843385], [6.844433, 0.0, 7.542457], [10.239689, -0.0, 12.229188], [10.666151, 1.5035, 2.88575], [14.071764, 1.5035, 7.580559], [2.923697, 1.5035, 12.247293], [13.466849, -0.0, 15.098804], [16.870944, 0.0, 19.812135], [5.67336, 0.0, 24.53996], [6.17612, 1.5035, 15.092628], [9.571783, 1.5035, 19.812135], [12.964336, 1.5035, 24.552103], [8.551488, 0.0, 15.117375], [11.948005, 0.0, 19.839297], [15.349284, 0.0, 24.563131], [15.838882, 1.5035, 15.126301], [4.648844, 1.5035, 19.839297], [8.051384, 1.5035, 24.569898], [3.751251, -0.0, 15.321763], [7.151498, 0.0, 20.040182], [10.547286, -0.0, 24.763859], [11.048684, 1.5035, 15.316809], [14.450659, 1.5035, 20.040182], [17.851852, 1.5035, 24.770587], [5.473483, 0.0, 17.545411], [8.869857, 0.0, 22.268734], [12.213785, -0.0, 27.021765], [12.770095, 1.5035, 17.545831], [16.169018, 1.5035, 22.268734], [19.574144, 1.5035, 26.997164], [15.276168, 0.0, 17.746827], [18.671672, 0.0, 22.469619], [7.494737, 0.0, 27.181214], [7.977764, 1.5035, 17.743405], [11.372511, 1.5035, 22.469619], [14.739479, 1.5035, 27.196673], [10.351319, 0.0, 17.772755], [13.748733, 0.0, 22.496781], [17.134611, -0.0, 27.224218], [17.650566, 1.5035, 17.7727], [6.449572, 1.5035, 22.496781], [9.894412, 1.5035, 27.232078], [15.200166, -0.0, 14.086292], [4.010632, 0.0, 18.802026], [7.41148, 0.0, 23.532535], [7.913685, 1.5035, 14.083178], [11.309793, 1.5035, 18.802026], [14.706482, 1.5035, 23.535502], [8.613275, 0.0, 18.783496], [12.010723, 0.0, 23.50689], [15.389897, -0.0, 28.230302], [15.914023, 1.5035, 18.784169], [19.309884, 1.5035, 23.50689], [8.145754, 1.5035, 28.212163], [10.194844, -0.0, 15.919082], [13.59342, 0.0, 20.639549], [16.992056, 0.0, 25.365249], [17.488595, 1.5035, 15.916982], [6.294259, 1.5035, 20.639549], [9.69763, 1.5035, 25.374504], [13.630293, 0.0, 16.953339], [17.026256, 0.0, 21.669367], [5.834712, 0.0, 26.397704], [6.33043, 1.5035, 16.949405], [9.727095, 1.5035, 21.669367], [13.079736, 1.5035, 26.418277]]}}, "run_times": ["r²SCAN relaxation of a strained layer in the DFT code, 2 runs (20 atoms): 33 to 54 s each on 16 vCPUs (AMD EPYC, Intel Xeon).", "r²SCAN bands and permittivity of a strained layer in the DFT code, 2 runs (20 atoms): 69 to 75 s each on 16 vCPUs (AMD EPYC).", "r²SCAN, HSE06, dielectric-dependent hybrid and spin–orbit levels of a strained layer in the DFT code, 2 runs (20 atoms): 38 to 82 s each on 16 vCPUs (AMD EPYC, Intel Xeon).", "r²SCAN relaxation of the superlattice (120 atoms): 80 s on 16 vCPUs (AMD EPYC)."]}